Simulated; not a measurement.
{"formula": "KCuCrCl6", "space_group": "C2", "property": "refractive index and optical absorption", "method": {"name": "r²SCAN+U+rVV10 by independent particles, moved to HSE06's gap, without excitons, local fields, phonons or spin–orbit coupling", "program": "dft", "known_error": "We have no test on magnets, and in our tests on 54 other crystals with direct gaps over 1.2 eV, it missed the refractive index measured below the gap by 3% on average."}, "notes": ["The onsets share the error of HSE06's gap. In our tests on 44 magnetic insulators of 3d metals, HSE06 missed the measured gap, mostly an edge of absorption, by 0.7 eV on average, and was usually too wide.", "The remaining notes are on the crystal's structure and ground state.", "r²SCAN binds monovalent Cu in halides too weakly against divalent Cu and the metal, by 0.3 to 0.5 eV for each Cu atom in our tests against measurement. So it makes the real CuCl, CuBr and CuI unstable, and halides with less Cu too stable.", "r²SCAN+U+rVV10 can choose the wrong magnetic order, or give one to a crystal that really has none."], "caution": "Some of these results are doubtful; see the notes after them.", "values": {"refractive_index_at_long_wavelengths": 1.79, "electronic_permittivity": 3.21, "refractive_index_at_589_nm": 1.84, "refractive_index_at_589_nm_by_polarisation": {"at 33° from c": 1.75, "at 36° from a": 1.85, "along b": 1.91}, "birefringence_at_long_wavelengths": 0.126, "birefringence_at_589_nm": 0.159, "abbe_number": 19, "onset_of_direct_absorption_at_1_per_μm_eV": 2.86, "onset_above_band_gap_eV": 0.03, "onset_of_direct_absorption_at_10_per_μm_eV": 3.68, "direct_absorption_at_589_nm_per_μm": 0, "efficiency_of_an_ideal_solar_cell_0.5_μm_thick_by_direct_absorption_percent": 2.8}, "structure": {"cell": {"a": 6.402, "b": 10.39, "c": 6.821, "beta": 93.04}, "sites": [["K", "2a", 0, 0, 0], ["Cu", "2b", 0, 0.3162, 0.5], ["Cr", "2b", 0, 0.6531, 0.5], ["Cl", "4c", 0.1258, 0.4798, 0.7019], ["Cl", "4c", 0.1621, 0.7965, 0.7182], ["Cl", "4c", 0.1906, 0.1619, 0.6769]], "relaxed_in": "r²SCAN+U+rVV10 (U = 1 eV on Cr)", "starting_structure": "a calculated one from the Alexandria database"}, "ground_state": {"method": "r²SCAN+U+rVV10", "program": "dft", "energy_above_hull_meV_per_atom": 36, "magnetic_order": "antiferromagnetic"}, "notes_on_the_results": {"notes": ["Every transition is moved up by 1.95 eV, which makes the least direct gap 2.86 eV, as in HSE06. The band gap in HSE06 is 2.83 eV, and without phonons nothing is absorbed between the two.", "The transition across r²SCAN+U+rVV10's least direct gap is forbidden or nearly so: its Kane energy 2|p|²/m is under 0.01 eV. No transition at that point up to 3.0 eV higher has a mean Kane energy of 1 eV.", "Some polarisation reaches 1 per μm at 2.86 eV, and each has done so by 3.36 eV. But they don't all reach it at once until 3.87 eV.", "Up to 10 eV, the mean ε₂, smoothed by 0.1 eV, has 6 peaks, of which the lowest in energy and the most prominent are 1.2 at 4.0 eV, 1.5 at 4.9 eV, 3.4 at 6.7 eV and 2.1 at 7.8 eV.", "Sunlight (AM1.5G) offers 2.9 mA/cm² above the band gap of 2.83 eV, of which a film 500 nm thick on a mirror, with no reflection at its front, absorbs 1.2. With only the radiative loss of a perfect absorber with that gap, a film's efficiency would be 2.8%. That is as uncertain as the absorption near the edge.", "The shift exceeds the gap that it corrects, so the strength of the absorption near the edge is uncertain. Where that absorption is strong, the index is uncertain too, even at long wavelengths. In a magnet one shift for all transitions is crude, and those within an ion's own shell, which colour many such crystals, are missing.", "The remaining notes are on the crystal's structure and ground state.", "The crystal's relaxation began in space group P312 with 9 atoms in the primitive cell, and didn't keep that symmetry.", "The crystal has moments on Cu, which has no U, and in our tests on such compounds the gap in r²SCAN+U+rVV10 was typically a third of HSE06's."]}, "run_times": {"this_property": ["HSE06 single point with band energies (18 atoms, 24 k-points, bands at 4 k-points, spin-polarised): 1.9 min on 16 vCPUs (Intel Xeon).", "r²SCAN+U+rVV10 single point with independent-particle optics (18 atoms, 96 k-points, 177 bands, k·p interpolation between the k-points, spin-polarised): 2.9 min on 16 vCPUs (Intel Xeon).", "r²SCAN+U+rVV10 single point with independent-particle optics (18 atoms, 96 k-points, 1 k-point for the optics, 37 empty bands, spin-polarised): 1.8 min on 16 vCPUs (Intel Xeon).", "Together these used 1.8 vCPU-hours."]}}